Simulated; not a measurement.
{"formula": "V5Mn4Ga", "space_group": "P4/mmm", "property": "relaxed structure and formation energy", "method": {"name": "r²SCAN", "program": "dft", "known_error": "On magnetic metals in our tests, it missed measured formation enthalpies by 0.08 eV per atom and volumes by 2% on average. Its competing phases and elements may have used any of our builds. Put on one zero, their energies agreed within 0.13 meV per atom in nine of ten, but about one magnetic run in fifty ended in another state."}, "notes": ["A learned potential took the relaxation's first steps, and DFT finished it. No distortion of lower symmetry was looked for, except any that an order of spins or orbitals brings, so the crystal may be unstable against one.", "The hull is built from a list of measured and predicted phases of these elements, in the same method. Most of those were relaxed by a learned potential and then loosely by DFT, which in a few left the potential's cell as it was.", "In our tests the cohesive energies of 22 transition metals missed by 0.4 eV per atom on average, and a compound carries its elements' errors in proportion.", "The states at the Fermi level are averaged over about 0.1 eV.", "A label such as V1 counts that element's sites, in the structure's order.", "The formation energy is relative to bcc V, antiferromagnetic δ-Mn (lower in r²SCAN than its usual form) and α-Ga.", "Our list of phases has no other structure of this formula, so none was compared.", "r²SCAN can give a metal moments that are too large, or that the real one lacks, and can choose the wrong order.", "r²SCAN's large moments on V made several metals' volumes over 5% too large in our tests."], "caution": "Some of these results are doubtful; see the notes after them.", "values": {"formation_energy_eV_per_atom": -0.206, "energy_above_hull_meV_per_atom": 48, "cohesive_energy_eV_per_atom": 4.12, "band_gap_eV": 0.0, "states_at_fermi_level_per_eV_per_atom": 0.73, "unenhanced_sommerfeld_coefficient_mJ_per_K2_per_mol_of_atoms": 1.71, "density_g_per_cm3": 6.62, "volume_Å3_per_atom": 13.64, "magnetic_order": "antiferromagnetic", "kind_of_order_is_decided_in_this_method": false, "net_moment_μB_per_formula_unit": 0.0, "dimensions_of_bonding": 3, "is_polar": false, "nearest_neighbours_Å": {"V–Mn": 2.56, "V–Ga": 2.67}, "neighbours": {"V1": "8 Mn at 2.60 Å and 6 V (2 at 2.95 and 4 at 3.02 Å)", "V2": "8 Mn (4 at 2.59 and 4 at 2.62 Å) and 6 V (1 at 2.93, 1 at 2.95 and 4 at 3.02 Å)", "V3": "4 Mn at 2.56 Å, 4 Ga at 2.67 Å and 6 V (1 at 2.93, 4 at 3.02 and 1 at 3.21 Å)", "Mn1": "8 V (4 at 2.59 and 4 at 2.60 Å) and 6 Mn (1 at 2.98, 1 at 2.99 and 4 at 3.02 Å)", "Mn2": "8 V (4 at 2.56 and 4 at 2.62 Å), 5 Mn (1 at 2.99 and 4 at 3.02 Å) and 1 Ga at 3.01 Å", "Ga": "8 V at 2.67 Å, 2 Mn at 3.01 Å and 4 Ga at 3.02 Å"}, "lowest_mixture_of_other_formulas": [{"formula": "V5Mn6Ga", "space_group": "Immm", "share_of_atoms": 0.6, "formation_energy_eV_per_atom": -0.256, "structure_is_from": "Alexandria"}, {"formula": "V3Ga", "space_group": "Fm-3m", "share_of_atoms": 0.2, "formation_energy_eV_per_atom": -0.278, "structure_is_from": "our own calculations"}, {"formula": "VMn", "space_group": "Pm-3m", "share_of_atoms": 0.2, "formation_energy_eV_per_atom": -0.224, "structure_is_from": "the Materials Project"}], "energy_above_that_mixture_meV_per_atom": 48}, "structure": {"cell": {"a": 3.019, "c": 14.972}, "sites": [["V", "1a", 0, 0, 0], ["V", "2g", 0, 0, 0.1973], ["V", "2g", 0, 0, 0.393], ["Mn", "2h", 0.5, 0.5, 0.0994], ["Mn", "2h", 0.5, 0.5, 0.2989], ["Ga", "1d", 0.5, 0.5, 0.5]], "relaxed_in": "r²SCAN", "before_relaxation": {"source": "a calculated one from the Alexandria database", "space_group": "P4/mmm", "cell": {"a": 2.883, "c": 14.807}, "sites": [["V", "1a", 0, 0, 0], ["V", "2g", 0, 0, 0.1927], ["V", "2g", 0, 0, 0.3833], ["Mn", "2h", 0.5, 0.5, 0.0969], ["Mn", "2h", 0.5, 0.5, 0.2906], ["Ga", "1d", 0.5, 0.5, 0.5]]}}, "notes_on_the_results": {"notes": ["The magnetic order is undecided, since the lowest states are too close to rank with confidence."]}, "run_times": {"relaxation_and_ground_state": ["The learned potential PET-OMat, first guess at the structure, which DFT may not use (10 atoms): 10 s on 4 vCPUs (AMD EPYC).", "r²SCAN single point, 2 runs (10 atoms, spin-polarised): 53 s (72 k-points) and 1.8 min (324 k-points, light settings) on 4 vCPUs (AMD EPYC).", "r²SCAN relaxation, 3 runs (spin-polarised): from 19 s (10 atoms, 324 k-points, 8 steps) to 46 s (20 atoms, 338 k-points, 4 steps) on 16 vCPUs (AMD EPYC), summing to 85 s.", "r²SCAN relaxation (10 atoms, 288 k-points, 7 steps): 23 s on 4 vCPUs (AMD EPYC).", "r²SCAN single point, 75 runs (10 atoms, light settings): from 12 s (324 k-points) to 61 s (324 k-points, spin-polarised) on 4 vCPUs (AMD EPYC), summing to 37 min.", "r²SCAN single point, 10 runs (spin-polarised): from 9 s (20 atoms, 162 k-points, light settings) to 22 s (20 atoms, 338 k-points) on 16 vCPUs, summing to 2.1 min.", "r²SCAN single point with band energies (20 atoms, 338 k-points, bands at 120 k-points, spin-polarised): 47 s on 16 vCPUs (AMD EPYC).", "Together these used 3.8 vCPU-hours."]}}